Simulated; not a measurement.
{"formula": "Lu2SiO5", "space_group": "P2_1/c", "property": "point defect", "of": {"defect": "interstitial H"}, "method": {"name": "DD-RSH-CAM supercell at one k-point, with the atoms held where r²SCAN left them after a search in PBEsol, and corrected for its size", "program": "VASP 6.6.1, with our DFT code for the band gap and the permittivities, and pydefect 0.10.1 for the correction", "known_error": "Hydrogen's levels were 0.13 eV from measured ones on average in eight semiconductors, though in wide gaps it came out deep where a shallow state is also seen."}, "notes": ["Charges from +1 to −1 were calculated, in a supercell of 128 atoms whose images lie 12.1 Å apart. There, at one mean-value k-point, away from Γ, VASP relaxed eleven defect structures with PBEsol, and then, with r²SCAN, the best at each charge that the defect held. A relaxation stops, often at its first step in the second functional, once it is predicted to gain under 4 meV more in the first or 8 meV in the second, and that gain is counted. One that runs out of steps may have up to 50 meV left. The size correction (after Kumagai and Oba) uses a static permittivity of 10.6 to 12.7 by axis.", "Only its likeliest places were calculated, so a lower one may have been missed. Only the nearest neighbours are listed, so longer bonds may be left out.", "In our tests on nine oxides of Zn, Cd or main-group metals, DD-RSH-CAM's gap was always wider than the measured one, by 0.7 eV on average. So this gap may be too wide, and levels may lie nearer one edge or both than is given.", "The remaining notes are on the crystal's structure and ground state.", "A real form can lie above another if it is made at high pressure or temperature. DFT can also misrank two forms, as r²SCAN puts rutile above anatase, and hcp Co above bcc.", "The gap in r²SCAN is typically 20 to 30% too narrow, by our tests."], "caution": "The crystal's structure or ground state is in some doubt; see the notes after the results.", "values": {"host_band_gap_eV": 8.0, "stable_charges": [1, -1], "transition_levels": [{"charges": "+1/-1", "above_valence_band_eV": 5.45, "below_conduction_band_eV": 2.55}]}, "structure": {"cell": {"a": 9.044, "b": 6.636, "c": 6.609, "beta": 101.55}, "sites": [["Lu", "4e", 0.0328, 0.1187, 0.2296], ["Lu", "4e", 0.3557, 0.141, 0.0082], ["Si", "4e", 0.2978, 0.5966, 0.0002], ["O", "4e", 0.1081, 0.1216, 0.925], ["O", "4e", 0.1152, 0.6455, 0.9769], ["O", "4e", 0.2884, 0.0599, 0.3023], ["O", "4e", 0.3565, 0.0632, 0.6842], ["O", "4e", 0.3993, 0.704, 0.5031]], "relaxed_in": "r²SCAN", "starting_structure": "a measured one from the Crystallography Open Database"}, "ground_state": {"method": "r²SCAN", "program": "our DFT code", "energy_above_hull_meV_per_atom": 19, "magnetic_order": "none"}, "notes_on_the_results": {"notes": ["VASP then ran DD-RSH-CAM on three of the defect's structures and on the perfect cell, with the atoms held. Those are the states that were stable in r²SCAN or might become so, and the hybrid hasn't tested any other charge. The valence-band top is the perfect cell's highest level, moved by r²SCAN's step from its k-point to the true top, and the gap of 8.0 eV is DD-RSH-CAM's by our DFT code. DD-RSH-CAM's share of exact exchange falls from 100% at short range to 29% at long range, which is the inverse of the crystal's electronic permittivity, and is half way between at 0.3 Å.", "As the Fermi level rises through the gap, the defect's charge goes from +1 to −1. (+1/−1) lies 5.45 eV above the valence-band top and 2.55 eV below the conduction-band bottom. It takes more than one electron at once (negative U), and there the charge 0 lies 1.36 eV higher.", "Counting from the valence-band top, the study from r²SCAN's energies, in HSE06's gap of 6.3 eV, has (+1/−1) at 4.07 eV. That puts (+1/−1) 2.28 eV below HSE06's conduction-band bottom.", "At a charge of +1, it has 1 O at 1.00 Å. At a charge of −1, it has 2 Si at 1.67 to 2.22 Å and 1 Lu at 2.28 Å.", "The remaining notes are on the crystal's structure and ground state.", "The crystal lies 19 meV per atom above another structure of this formula, a measured one (COD 2300211) in space group C2/c."]}, "run_times": {"this_property": ["Our DFT code, r²SCAN DFPT permittivity and Born charges with their ground state (32 atoms, 24 k-points, further k-points of its own for the field's response): 34 s on 16 vCPUs (AMD EPYC).", "Our DFT code, RPA@r²SCAN dielectric matrix at one q-point with its ground state (32 atoms, 2 k-points, 1,621 empty bands, 150 eV screening cutoff): 1.7 min on 16 vCPUs (Intel Xeon).", "Our DFT code, DD-RSH-CAM single point (32 atoms, 18 k-points): 2.4 min on 16 vCPUs (Intel Xeon).", "Our DFT code, DD-RSH-CAM's screened stand-in single point with band energies (32 atoms, 18 k-points, bands at 2 k-points): 3.6 min on 16 vCPUs (AMD EPYC).", "Our DFT code, r²SCAN single point (32 atoms, 24 k-points): 24 s on 4 vCPUs (AMD EPYC).", "Our DFT code, HSE06 single point with band energies (32 atoms, 18 k-points, bands at 2 k-points): 2.9 min on 16 vCPUs (AMD EPYC).", "Our DFT code, r²SCAN single point with band energies (32 atoms, 54 k-points, bands at 4 k-points): 13 s on 16 vCPUs (AMD EPYC).", "Our DFT code, r²SCAN DFPT Γ-point phonons, permittivity and Born charges with their ground state (32 atoms, 24 k-points, further k-points of its own for the field's response): 2.2 min on 16 vCPUs (AMD EPYC).", "pydefect, finite-size charge corrections, 13 runs: 2 to 3 s each on 4 vCPUs, summing to 29 s.", "Its runs, timed or not, include those on the perfect crystal, and the semilocal search for the defect's structures."]}}